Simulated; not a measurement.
{"formula": "C11H13FN2O5", "space_group": "P-1", "property": "band gap", "method": {"name": "HSE06, without phonons or spin–orbit coupling, but for the values that name the coupling", "program": "dft", "known_error": "In our tests on crystals of molecules or rare-gas atoms, HSE06's gap was 2 to 4.6 eV narrower than our G₀W₀'s and 3.8 narrower than one measured band gap, though 0.3 above one edge of absorption."}, "notes": ["Coordinates of k are in the reciprocal axes of the conventional cell."], "structure": {"cell": {"a": 7.13, "b": 7.495, "c": 10.572, "alpha": 94.14, "beta": 94.2, "gamma": 102.59}, "sites": [["C", "2i", 0.0034, 0.2128, 0.23], ["C", "2i", 0.0331, 0.7583, 0.9948], ["C", "2i", 0.068, 0.1946, 0.1057], ["C", "2i", 0.1896, 0.662, 0.4158], ["C", "2i", 0.2601, 0.6606, 0.8631], ["C", "2i", 0.307, 0.6222, 0.3076], ["C", "2i", 0.3068, 0.6434, 0.0911], ["C", "2i", 0.3343, 0.2083, 0.6279], ["C", "2i", 0.4261, 0.9422, 0.2391], ["C", "2i", 0.4708, 0.7958, 0.1523], ["C", "2i", 0.4805, 0.7748, 0.2915], ["H", "2i", -0.0087, 0.7693, 0.0909], ["H", "2i", 0.0573, 0.5553, 0.4118], ["H", "2i", 0.1508, 0.795, 0.4082], ["H", "2i", 0.198, 0.1464, 0.0935], ["H", "2i", 0.2062, 0.6947, 0.6745], ["H", "2i", 0.2167, 0.1144, 0.6669], ["H", "2i", 0.2531, 0.1538, 0.4431], ["H", "2i", 0.2997, 0.3437, 0.6262], ["H", "2i", 0.279, 0.9583, 0.2415], ["H", "2i", 0.3547, 0.4941, 0.3191], ["H", "2i", 0.3645, 0.5264, 0.0582], ["H", "2i", 0.426, 0.743, 0.5319], ["H", "2i", 0.464, 0.9322, 0.7436], ["O", "2i", 0.0763, 0.1678, 0.3292], ["O", "2i", 0.1853, 0.6041, 0.1895], ["O", "2i", 0.2976, 0.659, 0.5337], ["O", "2i", 0.359, 0.1381, 0.5022], ["O", "2i", 0.4018, 0.5969, 0.8489], ["N", "2i", 0.1576, 0.7138, 0.764], ["N", "2i", 0.1933, 0.6889, 0.982], ["F", "2i", 0.3671, 0.1669, 0.9119]], "relaxed_in": "r²SCAN+rVV10", "starting_structure": "a measured one from the Crystallography Open Database"}, "values": {"band_gap_eV": 4.43, "gap_type": "indirect", "valence_top_at": "zone-boundary point k = (0, 0.5, 0)", "conduction_bottom_at": "zone-boundary point k = (0.5, 0, 0)", "least_direct_gap_eV": 4.49, "least_direct_gap_at": "zone-boundary point k = (0, 0, 0.5)", "band_gap_with_spin_orbit_eV": 4.43}, "ground_state": {"method": "r²SCAN+rVV10", "program": "dft", "energy_above_hull_meV_per_atom": 272, "band_gap_eV": 3.54, "magnetic_order": "none"}, "notes_on_the_results": {"notes": ["Spin–orbit coupling doesn't change the gap in r²SCAN on this structure, and so is taken not to change HSE06's."]}, "run_times": {"this_property": ["HSE06 single point with band energies (64 atoms, 12 k-points, bands at 7 k-points): 76 s on 16 vCPUs (Intel Xeon).", "r²SCAN single point, 2 runs (64 atoms): 11 s (18 k-points) and 37 s (80 k-points) on 16 vCPUs (Intel Xeon).", "r²SCAN single point with band energies, 3 runs (64 atoms, 18 k-points): from 14 s (bands at 15 k-points) to 43 s (bands at 88 k-points) on 16 vCPUs (Intel Xeon), summing to 86 s.", "r²SCAN+SOC single point with band energies (64 atoms, 18 k-points, with a search for the band edges over many further k-points): 36 s on 16 vCPUs (Intel Xeon).", "Together these used 66 vCPU-minutes.", "Of these, the runs added for a study of the band edges with spin–orbit coupling (methods run: r²SCAN, r²SCAN+SOC) used 45 vCPU-minutes.", "A calculation may also rest on runs that weren't added for it."]}}